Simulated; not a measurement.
{"formula": "Ta3NbOs2", "space_group": "Cmmm", "property": "Bader charges", "method": {"name": "r²SCAN, with Bader's analysis of the density", "program": "our DFT code", "known_error": "In our tests on over 100 crystals, our DFT code's and VASP's mean charges of an element differed by 0.01 e in the median, and by about 0.3 e at most, in perchlorates, where our DFT code's match a calculation with all the electrons."}, "notes": ["Sites are numbered by element in the order of the structure's list, and are given only where an element's atoms differ by 0.05 e or more.", "A Bader charge is not an oxidation state: in a salt it's usually smaller, and in an alloy it also counts how the atoms share the space.", "Our own script averages the atoms' charges, and gives any maximum of the density on a bond between two like atoms of a non-metal or metalloid to those atoms.", "Electrons between the atoms, as in an electride, count as an atom's unless the density has a maximum there.", "The values leave out spin–orbit coupling."], "structure": {"cell": {"a": 4.53, "b": 13.694, "c": 3.182}, "sites": [["Ta", "2a", 0, 0, 0], ["Ta", "4i", 0, 0.3326, 0], ["Nb", "2c", 0.5, 0, 0.5], ["Os", "4j", 0, 0.1692, 0.5]], "relaxed_in": "r²SCAN", "starting_structure": "a calculated one from the Alexandria database"}, "values": {"mean_charges_e": {"Ta": 1.0, "Nb": 0.23, "Os": -1.61}, "charges_of_unlike_sites_e": {"Ta1": 0.8, "Ta2": 1.1}, "mean_basin_volumes_Å3": {"Ta": 14.0, "Nb": 15.2, "Os": 20.7}}, "ground_state": {"method": "r²SCAN", "program": "our DFT code", "energy_above_hull_meV_per_atom": 31, "magnetic_order": "none"}, "notes_on_the_results": {"notes": ["The remaining notes are on the crystal's structure and ground state.", "The crystal lies 31 meV per atom above another structure of this formula, one from our own calculations in space group P-3m1."]}, "run_times": {"this_property": ["Our DFT code, r²SCAN single point with Bader charges (6 atoms, 864 k-points): 64 s on 4 vCPUs (Intel Xeon)."]}}